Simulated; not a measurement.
{"material": "amorphous La₀.₇Lu₀.₃O₁.₅ on 4H-SiC", "family": "amorphous insulators on GaN and silicon carbide", "design": {"channel": "4H-SiC", "host": "La", "guest": "Lu", "share": 0.3, "nitrogen": 0}, "what": "one periodic stack of amorphous La₀.₇Lu₀.₃O₁.₅ and 4H-SiC(0001), with two interfaces", "formula": "La24Lu10C120H24O63Si120", "method": "Quenched from the melt with the learned potential PET-MAD, and partly relaxed in r²SCAN with the channel's inner planes held. The barriers use this stack's line-up, HSE06 edges for the channel, and dielectric-dependent PBE0 edges for the vibrating glass. The channel is two mirrored halves, whose backs are capped with hydrogen and face each other across a gap.", "check_against_measurements": {"summary": "Barriers for holes were compared with 18 photoemission values from three groups, mostly of simple oxides on GaN. A change of insulator within one group's values was 0.63 eV off, against 1.03 eV for predicting no change, but among the metal oxides alone it was hardly better than predicting no change. Barriers for electrons failed the same check (1.6 eV off, no better than no change), and oxynitrides, the interface's own dipole and the other properties are unchecked.", "properties": {"barrier for holes": {"bar": "missed, with an error in a change of 0.63 eV, where 0.5 was allowed and predicting no change gives 1.03", "least_change_taken_as_resolved": "0.65 eV"}}, "failed": {"barrier for electrons": "an error in a change of 1.63 eV, against a bar of 0.50 and 1.60 for predicting no change"}}, "known_limit": "Against 12 measured cases on GaN and SiC, ten of this method's conduction edges were within about 0.8 eV, as often high as low. MgO's was about 3 eV too low, and that of an oxide of Al and Ti 1.5 eV too high. So a change in the barrier for electrons between insulators was no better than predicting none.", "caveats": ["By our own rule, a cell is partly crystallised if its cations' strongest Bragg peak is over half a perfect crystal's. Glassy ones have 0.15 to 0.4 of it, and some lie between.", "The hybrid's gaps of these glasses can miss those of real films by about 2 eV either way. Silica's is 9.9 eV against a measured 8.9 (Afanas'ev and Stesmans, 2000), and MgO's barriers on GaN are 2.3 eV for holes and 0.1 for electrons, against a measured 1.2 and 2.8 (Supardan and colleagues, 2019)."], "quench_ps": 13.8, "partly_crystallised": false, "strongest_bragg_peak_of_the_cations": 0.422, "barriers_ev": {"electrons": 0.402, "holes": 1.659}, "r2scan_gap_at_one_k_point_ev": 1.831, "largest_force_left_ev_angstrom": 0.165, "structure_from_learned_potential": {"lattice_angstrom": [[9.228, 5.328, 0.0], [-9.228, 5.328, 0.0], [0.0, 0.0, 45.59]], "sites_fractional": [["Si", 0.0026, 0.5033, 0.6016], ["Si", 0.1675, 0.8326, 0.6025], ["Si", 0.9977, 0.0028, 0.6009], ["Si", 0.1715, 0.335, 0.6018], ["Si", 0.3371, 0.6684, 0.6018], ["Si", 0.3309, 0.166, 0.5984], ["Si", 0.4986, 0.5002, 0.5994], ["Si", 0.6672, 0.8404, 0.6018], ["Si", 0.4982, 0.0008, 0.6024], ["Si", 0.6582, 0.3309, 0.6013], ["Si", 0.8302, 0.6665, 0.6031], ["Si", 0.8321, 0.1697, 0.6022], ["C", 0.1689, 0.6684, 0.5875], ["C", 0.332, 0.9989, 0.5874], ["C", 0.1644, 0.1668, 0.5865], ["C", 0.3331, 0.5009, 0.5867], ["C", 0.5003, 0.8359, 0.5873], ["C", 0.4974, 0.3337, 0.5856], ["C", 0.6668, 0.6703, 0.5879], ["C", 0.8329, 0.0041, 0.5871], ["C", 0.6655, 0.1678, 0.5877], ["C", 0.8308, 0.4997, 0.5885], ["C", 0.9989, 0.8335, 0.5886], ["C", 0.0018, 0.3345, 0.5883], ["Si", 0.1672, 0.6671, 0.5463], ["Si", 0.333, 0.9996, 0.546], ["Si", 0.1665, 0.1667, 0.5455], ["Si", 0.3329, 0.5002, 0.5458], ["Si", 0.5, 0.8338, 0.5462], ["Si", 0.4994, 0.3329, 0.5451], ["Si", 0.6671, 0.6677, 0.5463], ["Si", 0.833, 0.0008, 0.546], ["Si", 0.6666, 0.1667, 0.5463], ["Si", 0.8329, 0.5001, 0.5466], ["Si", 0.9996, 0.8329, 0.5467], ["Si", 0.0003, 0.3334, 0.5465], ["C", 0.1667, 0.5, 0.5322], ["C", 0.3333, 0.8333, 0.5322], ["C", 0.1667, 1.0, 0.5322], ["C", 0.3333, 0.3333, 0.5322], ["C", 0.5, 0.6667, 0.5322], ["C", 0.5, 0.1667, 0.5322], ["C", 0.6667, 0.5, 0.5322], ["C", 0.8333, 0.8333, 0.5322], ["C", 0.6667, 1.0, 0.5322], ["C", 0.8333, 0.3333, 0.5322], ["C", 0.0, 0.6667, 0.5322], ["C", 0.0, 0.1667, 0.5322], ["Si", 0.1667, 0.5, 0.4906], ["Si", 0.3333, 0.8333, 0.4906], ["Si", 0.1667, 1.0, 0.4906], ["Si", 0.3333, 0.3333, 0.4906], ["Si", 0.5, 0.6667, 0.4906], ["Si", 0.5, 0.1667, 0.4906], ["Si", 0.6667, 0.5, 0.4906], ["Si", 0.8333, 0.8333, 0.4906], ["Si", 0.6667, 1.0, 0.4906], ["Si", 0.8333, 0.3333, 0.4906], ["Si", 0.0, 0.6667, 0.4906], ["Si", 0.0, 0.1667, 0.4906], ["C", 0.1667, 0.6667, 0.4768], ["C", 0.3333, 0.0, 0.4768], ["C", 0.1667, 0.1667, 0.4768], ["C", 0.3333, 0.5, 0.4768], ["C", 0.5, 0.8333, 0.4768], ["C", 0.5, 0.3333, 0.4768], ["C", 0.6667, 0.6667, 0.4768], ["C", 0.8333, 0.0, 0.4768], ["C", 0.6667, 0.1667, 0.4768], ["C", 0.8333, 0.5, 0.4768], ["C", 0.0, 0.8333, 0.4768], ["C", 0.0, 0.3333, 0.4768], ["Si", 0.1667, 0.6667, 0.4354], ["Si", 0.3333, 0.0, 0.4354], ["Si", 0.1667, 0.1667, 0.4354], ["Si", 0.3333, 0.5, 0.4354], ["Si", 0.5, 0.8333, 0.4354], ["Si", 0.5, 0.3333, 0.4354], ["Si", 0.6667, 0.6667, 0.4354], ["Si", 0.8333, 0.0, 0.4354], ["Si", 0.6667, 0.1667, 0.4354], ["Si", 0.8333, 0.5, 0.4354], ["Si", 0.0, 0.8333, 0.4354], ["Si", 0.0, 0.3333, 0.4354], ["C", 1.0, 0.5, 0.4217], ["C", 0.1667, 0.8333, 0.4217], ["C", 0.0, 0.0, 0.4217], ["C", 0.1667, 0.3333, 0.4217], ["C", 0.3333, 0.6667, 0.4217], ["C", 0.3333, 0.1667, 0.4217], ["C", 0.5, 0.5, 0.4217], ["C", 0.6667, 0.8333, 0.4217], ["C", 0.5, 1.0, 0.4217], ["C", 0.6667, 0.3333, 0.4217], ["C", 0.8333, 0.6667, 0.4217], ["C", 0.8333, 0.1667, 0.4217], ["Si", 1.0, 0.5, 0.3802], ["Si", 0.1667, 0.8333, 0.3802], ["Si", 0.0, 0.0, 0.3802], ["Si", 0.1667, 0.3333, 0.3802], ["Si", 0.3333, 0.6667, 0.3802], ["Si", 0.3333, 0.1667, 0.3802], ["Si", 0.5, 0.5, 0.3802], ["Si", 0.6667, 0.8333, 0.3802], ["Si", 0.5, 1.0, 0.3802], ["Si", 0.6667, 0.3333, 0.3802], ["Si", 0.8333, 0.6667, 0.3802], ["Si", 0.8333, 0.1667, 0.3802], ["C", 0.1667, 0.6667, 0.3664], ["C", 0.3333, 0.0, 0.3664], ["C", 0.1667, 0.1667, 0.3664], ["C", 0.3333, 0.5, 0.3664], ["C", 0.5, 0.8333, 0.3664], ["C", 0.5, 0.3333, 0.3664], ["C", 0.6667, 0.6667, 0.3664], ["C", 0.8333, 0.0, 0.3664], ["C", 0.6667, 0.1667, 0.3664], ["C", 0.8333, 0.5, 0.3664], ["C", 0.0, 0.8333, 0.3664], ["C", 0.0, 0.3333, 0.3664], ["H", 0.1667, 0.6667, 0.3429], ["H", 0.3333, 0.0, 0.3429], ["H", 0.1667, 0.1667, 0.3429], ["H", 0.3333, 0.5, 0.3429], ["H", 0.5, 0.8333, 0.3429], ["H", 0.5, 0.3333, 0.3429], ["H", 0.6667, 0.6667, 0.3429], ["H", 0.8333, 0.0, 0.3429], ["H", 0.6667, 0.1667, 0.3429], ["H", 0.8333, 0.5, 0.3429], ["H", 0.0, 0.8333, 0.3429], ["H", 0.0, 0.3333, 0.3429], ["Si", 0.9982, 0.4995, 0.9983], ["Si", 0.1687, 0.8393, 0.9965], ["Si", 0.0016, 0.0096, 0.0002], ["Si", 0.1715, 0.3382, 0.9996], ["Si", 0.3342, 0.6697, 0.9994], ["Si", 0.3342, 0.1723, 0.9992], ["Si", 0.5042, 0.505, 0.9981], ["Si", 0.6717, 0.8377, 0.0012], ["Si", 0.5048, 0.9985, 0.9997], ["Si", 0.6653, 0.3323, 0.9983], ["Si", 0.8376, 0.6741, 0.0], ["Si", 0.833, 0.1677, 0.0054], ["C", 0.1652, 0.6695, 0.0121], ["C", 0.3365, 0.0034, 0.012], ["C", 0.1694, 0.172, 0.0141], ["C", 0.3367, 0.5037, 0.0132], ["C", 0.5014, 0.8334, 0.0144], ["C", 0.5019, 0.337, 0.013], ["C", 0.6685, 0.6687, 0.0139], ["C", 0.8353, 0.0028, 0.0159], ["C", 0.666, 0.1687, 0.0144], ["C", 0.8327, 0.501, 0.0126], ["C", 0.0048, 0.8413, 0.013], ["C", 0.0035, 0.3367, 0.0139], ["Si", 0.166, 0.6675, 0.0542], ["Si", 0.3333, 0.0001, 0.0543], ["Si", 0.1675, 0.1676, 0.0552], ["Si", 0.3343, 0.5006, 0.0548], ["Si", 0.4997, 0.8329, 0.0553], ["Si", 0.5005, 0.3343, 0.0546], ["Si", 0.6665, 0.6663, 0.0551], ["Si", 0.8337, 0.0002, 0.0564], ["Si", 0.6662, 0.167, 0.0557], ["Si", 0.8331, 0.5001, 0.0545], ["Si", 0.0015, 0.8348, 0.0546], ["Si", 0.0008, 0.3341, 0.0555], ["C", 0.1667, 0.5, 0.0689], ["C", 0.3333, 0.8333, 0.0689], ["C", 0.1667, 1.0, 0.0689], ["C", 0.3333, 0.3333, 0.0689], ["C", 0.5, 0.6667, 0.0689], ["C", 0.5, 0.1667, 0.0689], ["C", 0.6667, 0.5, 0.0689], ["C", 0.8333, 0.8333, 0.0689], ["C", 0.6667, 1.0, 0.0689], ["C", 0.8333, 0.3333, 0.0689], ["C", 0.0, 0.6667, 0.0689], ["C", 0.0, 0.1667, 0.0689], ["Si", 0.1667, 0.5, 0.1105], ["Si", 0.3333, 0.8333, 0.1105], ["Si", 0.1667, 1.0, 0.1105], ["Si", 0.3333, 0.3333, 0.1105], ["Si", 0.5, 0.6667, 0.1105], ["Si", 0.5, 0.1667, 0.1105], ["Si", 0.6667, 0.5, 0.1105], ["Si", 0.8333, 0.8333, 0.1105], ["Si", 0.6667, 1.0, 0.1105], ["Si", 0.8333, 0.3333, 0.1105], ["Si", 0.0, 0.6667, 0.1105], ["Si", 0.0, 0.1667, 0.1105], ["C", 0.1667, 0.6667, 0.1243], ["C", 0.3333, 0.0, 0.1243], ["C", 0.1667, 0.1667, 0.1243], ["C", 0.3333, 0.5, 0.1243], ["C", 0.5, 0.8333, 0.1243], ["C", 0.5, 0.3333, 0.1243], ["C", 0.6667, 0.6667, 0.1243], ["C", 0.8333, 0.0, 0.1243], ["C", 0.6667, 0.1667, 0.1243], ["C", 0.8333, 0.5, 0.1243], ["C", 0.0, 0.8333, 0.1243], ["C", 0.0, 0.3333, 0.1243], ["Si", 0.1667, 0.6667, 0.1657], ["Si", 0.3333, 0.0, 0.1657], ["Si", 0.1667, 0.1667, 0.1657], ["Si", 0.3333, 0.5, 0.1657], ["Si", 0.5, 0.8333, 0.1657], ["Si", 0.5, 0.3333, 0.1657], ["Si", 0.6667, 0.6667, 0.1657], ["Si", 0.8333, 0.0, 0.1657], ["Si", 0.6667, 0.1667, 0.1657], ["Si", 0.8333, 0.5, 0.1657], ["Si", 0.0, 0.8333, 0.1657], ["Si", 0.0, 0.3333, 0.1657], ["C", 1.0, 0.5, 0.1794], ["C", 0.1667, 0.8333, 0.1794], ["C", 0.0, 0.0, 0.1794], ["C", 0.1667, 0.3333, 0.1794], ["C", 0.3333, 0.6667, 0.1794], ["C", 0.3333, 0.1667, 0.1794], ["C", 0.5, 0.5, 0.1794], ["C", 0.6667, 0.8333, 0.1794], ["C", 0.5, 1.0, 0.1794], ["C", 0.6667, 0.3333, 0.1794], ["C", 0.8333, 0.6667, 0.1794], ["C", 0.8333, 0.1667, 0.1794], ["Si", 1.0, 0.5, 0.2209], ["Si", 0.1667, 0.8333, 0.2209], ["Si", 0.0, 0.0, 0.2209], ["Si", 0.1667, 0.3333, 0.2209], ["Si", 0.3333, 0.6667, 0.2209], ["Si", 0.3333, 0.1667, 0.2209], ["Si", 0.5, 0.5, 0.2209], ["Si", 0.6667, 0.8333, 0.2209], ["Si", 0.5, 1.0, 0.2209], ["Si", 0.6667, 0.3333, 0.2209], ["Si", 0.8333, 0.6667, 0.2209], ["Si", 0.8333, 0.1667, 0.2209], ["C", 0.1667, 0.6667, 0.2347], ["C", 0.3333, 0.0, 0.2347], ["C", 0.1667, 0.1667, 0.2347], ["C", 0.3333, 0.5, 0.2347], ["C", 0.5, 0.8333, 0.2347], ["C", 0.5, 0.3333, 0.2347], ["C", 0.6667, 0.6667, 0.2347], ["C", 0.8333, 0.0, 0.2347], ["C", 0.6667, 0.1667, 0.2347], ["C", 0.8333, 0.5, 0.2347], ["C", 0.0, 0.8333, 0.2347], ["C", 0.0, 0.3333, 0.2347], ["H", 0.1667, 0.6667, 0.2582], ["H", 0.3333, 0.0, 0.2582], ["H", 0.1667, 0.1667, 0.2582], ["H", 0.3333, 0.5, 0.2582], ["H", 0.5, 0.8333, 0.2582], ["H", 0.5, 0.3333, 0.2582], ["H", 0.6667, 0.6667, 0.2582], ["H", 0.8333, 0.0, 0.2582], ["H", 0.6667, 0.1667, 0.2582], ["H", 0.8333, 0.5, 0.2582], ["H", 0.0, 0.8333, 0.2582], ["H", 0.0, 0.3333, 0.2582], ["La", 0.9353, 0.2184, 0.94], ["O", 0.547, 0.7542, 0.7629], ["O", 0.9845, 0.8989, 0.8691], ["O", 0.4472, 0.7028, 0.838], ["Lu", 0.0088, 0.1905, 0.6667], ["O", 0.3991, 0.8832, 0.9069], ["La", 0.4387, 0.0938, 0.9322], ["O", 0.855, 0.0872, 0.7024], ["O", 0.9894, 0.4767, 0.9629], ["La", 0.0126, 0.2104, 0.7976], ["O", 0.6549, 0.3144, 0.9626], ["O", 0.9052, 0.9989, 0.7633], ["O", 0.4955, 0.489, 0.6348], ["O", 0.6723, 0.857, 0.6374], ["O", 0.8432, 0.4462, 0.7471], ["O", 0.0171, 0.2198, 0.8482], ["Lu", 0.9282, 0.8374, 0.7926], ["La", 0.1962, 0.6176, 0.6749], ["O", 0.7504, 0.6262, 0.7754], ["La", 0.1706, 0.7045, 0.7771], ["O", 0.5079, 0.507, 0.962], ["O", 0.6582, 0.0287, 0.8463], ["O", 0.5493, 0.3246, 0.806], ["O", 0.2007, 0.5867, 0.7337], ["La", 0.6142, 0.9502, 0.7973], ["O", 0.5596, 0.8291, 0.6975], ["O", 0.6791, 0.5804, 0.8497], ["O", 0.6502, 0.1896, 0.6963], ["La", 0.7412, 0.8577, 0.8665], ["Lu", 0.3242, 0.3496, 0.9311], ["Lu", 0.6437, 0.0186, 0.6691], ["O", 0.8299, 0.1711, 0.6385], ["O", 0.3357, 0.6738, 0.9639], ["O", 0.7586, 0.1824, 0.7759], ["O", 0.9864, 0.6478, 0.6938], ["O", 0.3478, 0.6646, 0.637], ["La", 0.1329, 0.0715, 0.7381], ["La", 0.6054, 0.669, 0.6704], ["O", 0.4957, 0.0017, 0.6375], ["La", 0.3757, 0.5339, 0.7382], ["O", 0.8236, 0.6669, 0.6393], ["La", 0.8108, 0.4218, 0.6704], ["La", 0.9742, 0.3341, 0.7353], ["O", 0.1857, 0.3261, 0.6374], ["O", 0.3581, 0.1017, 0.8518], ["O", 0.9977, 0.3773, 0.901], ["Lu", 0.7327, 0.9028, 0.7297], ["O", 0.3451, 0.3586, 0.8443], ["La", 0.5595, 0.5896, 0.8098], ["La", 0.9396, 0.6489, 0.8617], ["O", 0.8114, 0.7889, 0.706], ["La", 0.3827, 0.2938, 0.6652], ["O", 0.6405, 0.4585, 0.7063], ["La", 0.3836, 0.8836, 0.8567], ["La", 0.8064, 0.4289, 0.7998], ["La", 0.9814, 0.8855, 0.9277], ["Lu", 0.5356, 0.3398, 0.8572], ["La", 0.1522, 0.632, 0.9266], ["O", 0.5232, 0.9964, 0.9644], ["O", 0.3304, 0.1828, 0.9634], ["O", 0.3603, 0.1446, 0.7543], ["O", 0.7244, 0.7368, 0.9101], ["O", 0.6927, 0.8558, 0.9665], ["O", 0.7553, 0.8438, 0.8157], ["O", 0.7902, 0.0585, 0.9033], ["O", 0.8445, 0.6871, 0.9648], ["O", 0.0474, 0.8167, 0.7536], ["La", 0.0152, 0.8537, 0.6693], ["O", 0.5017, 0.3247, 0.9054], ["O", 0.6305, 0.3228, 0.6365], ["Lu", 0.8442, 0.6357, 0.7312], ["O", 0.9944, 0.0337, 0.9652], ["O", 0.169, 0.3005, 0.754], ["O", 0.0092, 0.5097, 0.637], ["O", 0.7693, 0.3705, 0.8537], ["O", 0.9956, 0.0145, 0.6364], ["Lu", 0.8374, 0.2208, 0.8698], ["O", 0.0461, 0.4489, 0.7925], ["O", 0.1703, 0.8303, 0.6382], ["O", 0.1696, 0.3403, 0.9636], ["O", 0.0197, 0.3814, 0.6873], ["O", 0.1694, 0.6695, 0.868], ["O", 0.3739, 0.4826, 0.6912], ["O", 0.1705, 0.8474, 0.9603], ["O", 0.3366, 0.5375, 0.908], ["La", 0.5339, 0.7787, 0.931], ["O", 0.1272, 0.0619, 0.807], ["Lu", 0.3518, 0.1172, 0.8023], ["Lu", 0.1592, 0.1214, 0.8604], ["La", 0.597, 0.2578, 0.7375], ["O", 0.1628, 0.1643, 0.9062], ["O", 0.9587, 0.663, 0.9115], ["O", 0.3712, 0.9243, 0.8003], ["La", 0.2333, 0.4855, 0.863], ["La", 0.7116, 0.5166, 0.9302], ["O", 0.1627, 0.1216, 0.6877], ["O", 0.9974, 0.6899, 0.8107]]}, "structure_after_r2scan": {"lattice_angstrom": [[9.228, 5.328, 0.0], [-9.228, 5.328, 0.0], [0.0, 0.0, 45.59]], "sites_fractional": [["Si", 0.0028, 0.5015, 0.6018], ["Si", 0.1649, 0.8295, 0.6021], ["Si", 0.9957, 0.9969, 0.6012], ["Si", 0.1711, 0.336, 0.6021], ["Si", 0.3369, 0.6679, 0.6019], ["Si", 0.3307, 0.1642, 0.5918], ["Si", 0.4975, 0.5003, 0.5999], ["Si", 0.6664, 0.8374, 0.6009], ["Si", 0.4976, 0.9993, 0.6014], ["Si", 0.6597, 0.3287, 0.6015], ["Si", 0.8292, 0.6643, 0.603], ["Si", 0.8337, 0.1672, 0.6022], ["C", 0.1685, 0.6669, 0.5875], ["C", 0.3306, 0.9972, 0.5869], ["C", 0.1637, 0.1651, 0.5872], ["C", 0.3328, 0.5002, 0.5868], ["C", 0.4997, 0.8349, 0.587], ["C", 0.4976, 0.3328, 0.586], ["C", 0.6658, 0.6678, 0.5878], ["C", 0.8335, 0.0018, 0.5871], ["C", 0.6662, 0.1661, 0.5879], ["C", 0.8306, 0.4978, 0.5888], ["C", 0.9978, 0.8308, 0.5883], ["C", 0.0015, 0.333, 0.5884], ["Si", 0.1668, 0.6664, 0.5464], ["Si", 0.3328, 0.9984, 0.545], ["Si", 0.1653, 0.1664, 0.545], ["Si", 0.3328, 0.5006, 0.546], ["Si", 0.5002, 0.8335, 0.5461], ["Si", 0.5002, 0.3338, 0.5446], ["Si", 0.6667, 0.6675, 0.5463], ["Si", 0.8329, 0.0001, 0.5461], ["Si", 0.6676, 0.1665, 0.5464], ["Si", 0.8332, 0.4996, 0.5468], ["Si", 0.9987, 0.8318, 0.5466], ["Si", 0.0003, 0.3335, 0.5466], ["C", 0.1667, 0.5, 0.5322], ["C", 0.3333, 0.8333, 0.5322], ["C", 0.1667, 1.0, 0.5322], ["C", 0.3333, 0.3333, 0.5322], ["C", 0.5, 0.6667, 0.5322], ["C", 0.5, 0.1667, 0.5322], ["C", 0.6667, 0.5, 0.5322], ["C", 0.8333, 0.8333, 0.5322], ["C", 0.6667, 1.0, 0.5322], ["C", 0.8333, 0.3333, 0.5322], ["C", 0.0, 0.6667, 0.5322], ["C", 0.0, 0.1667, 0.5322], ["Si", 0.1667, 0.5, 0.4906], ["Si", 0.3333, 0.8333, 0.4906], ["Si", 0.1667, 1.0, 0.4906], ["Si", 0.3333, 0.3333, 0.4906], ["Si", 0.5, 0.6667, 0.4906], ["Si", 0.5, 0.1667, 0.4906], ["Si", 0.6667, 0.5, 0.4906], ["Si", 0.8333, 0.8333, 0.4906], ["Si", 0.6667, 1.0, 0.4906], ["Si", 0.8333, 0.3333, 0.4906], ["Si", 0.0, 0.6667, 0.4906], ["Si", 0.0, 0.1667, 0.4906], ["C", 0.1667, 0.6667, 0.4768], ["C", 0.3333, 0.0, 0.4768], ["C", 0.1667, 0.1667, 0.4768], ["C", 0.3333, 0.5, 0.4768], ["C", 0.5, 0.8333, 0.4768], ["C", 0.5, 0.3333, 0.4768], ["C", 0.6667, 0.6667, 0.4768], ["C", 0.8333, 0.0, 0.4768], ["C", 0.6667, 0.1667, 0.4768], ["C", 0.8333, 0.5, 0.4768], ["C", 0.0, 0.8333, 0.4768], ["C", 0.0, 0.3333, 0.4768], ["Si", 0.1667, 0.6667, 0.4354], ["Si", 0.3333, 0.0, 0.4354], ["Si", 0.1667, 0.1667, 0.4354], ["Si", 0.3333, 0.5, 0.4354], ["Si", 0.5, 0.8333, 0.4354], ["Si", 0.5, 0.3333, 0.4354], ["Si", 0.6667, 0.6667, 0.4354], ["Si", 0.8333, 0.0, 0.4354], ["Si", 0.6667, 0.1667, 0.4354], ["Si", 0.8333, 0.5, 0.4354], ["Si", 0.0, 0.8333, 0.4354], ["Si", 0.0, 0.3333, 0.4354], ["C", 1.0, 0.5, 0.4217], ["C", 0.1667, 0.8333, 0.4217], ["C", 0.0, 0.0, 0.4217], ["C", 0.1667, 0.3333, 0.4217], ["C", 0.3333, 0.6667, 0.4217], ["C", 0.3333, 0.1667, 0.4217], ["C", 0.5, 0.5, 0.4217], ["C", 0.6667, 0.8333, 0.4217], ["C", 0.5, 1.0, 0.4217], ["C", 0.6667, 0.3333, 0.4217], ["C", 0.8333, 0.6667, 0.4217], ["C", 0.8333, 0.1667, 0.4217], ["Si", 1.0, 0.5, 0.3802], ["Si", 0.1667, 0.8333, 0.3802], ["Si", 0.0, 0.0, 0.3802], ["Si", 0.1667, 0.3333, 0.3802], ["Si", 0.3333, 0.6667, 0.3802], ["Si", 0.3333, 0.1667, 0.3802], ["Si", 0.5, 0.5, 0.3802], ["Si", 0.6667, 0.8333, 0.3802], ["Si", 0.5, 1.0, 0.3802], ["Si", 0.6667, 0.3333, 0.3802], ["Si", 0.8333, 0.6667, 0.3802], ["Si", 0.8333, 0.1667, 0.3802], ["C", 0.1667, 0.6667, 0.3664], ["C", 0.3333, 0.0, 0.3664], ["C", 0.1667, 0.1667, 0.3664], ["C", 0.3333, 0.5, 0.3664], ["C", 0.5, 0.8333, 0.3664], ["C", 0.5, 0.3333, 0.3664], ["C", 0.6667, 0.6667, 0.3664], ["C", 0.8333, 0.0, 0.3664], ["C", 0.6667, 0.1667, 0.3664], ["C", 0.8333, 0.5, 0.3664], ["C", 0.0, 0.8333, 0.3664], ["C", 0.0, 0.3333, 0.3664], ["H", 0.1667, 0.6667, 0.3429], ["H", 0.3333, 0.0, 0.3429], ["H", 0.1667, 0.1667, 0.3429], ["H", 0.3333, 0.5, 0.3429], ["H", 0.5, 0.8333, 0.3429], ["H", 0.5, 0.3333, 0.3429], ["H", 0.6667, 0.6667, 0.3429], ["H", 0.8333, 0.0, 0.3429], ["H", 0.6667, 0.1667, 0.3429], ["H", 0.8333, 0.5, 0.3429], ["H", 0.0, 0.8333, 0.3429], ["H", 0.0, 0.3333, 0.3429], ["Si", 0.9954, 0.4969, 0.9988], ["Si", 0.1675, 0.8363, 0.9966], ["Si", 0.0023, 0.0064, 1.0], ["Si", 0.1697, 0.3331, 0.9992], ["Si", 0.3324, 0.666, 0.9995], ["Si", 0.3351, 0.1689, 0.0], ["Si", 0.5018, 0.5004, 0.9982], ["Si", 0.6691, 0.8353, 0.0011], ["Si", 0.5023, 0.9962, 0.9993], ["Si", 0.6663, 0.3317, 0.9993], ["Si", 0.8351, 0.6701, 0.0], ["Si", 0.8321, 0.1657, 0.0112], ["C", 0.164, 0.6665, 0.0121], ["C", 0.3353, 0.0, 0.0124], ["C", 0.1689, 0.1687, 0.0141], ["C", 0.3342, 0.4999, 0.013], ["C", 0.4998, 0.8315, 0.0141], ["C", 0.5019, 0.3347, 0.0135], ["C", 0.6666, 0.6667, 0.0136], ["C", 0.8349, 0.0005, 0.0158], ["C", 0.665, 0.1656, 0.0146], ["C", 0.8324, 0.4998, 0.0134], ["C", 0.0028, 0.8378, 0.0128], ["C", 0.0019, 0.3335, 0.014], ["Si", 0.1657, 0.6674, 0.0541], ["Si", 0.3329, 0.999, 0.0543], ["Si", 0.1677, 0.1671, 0.0551], ["Si", 0.3341, 0.4996, 0.0545], ["Si", 0.4989, 0.8322, 0.0551], ["Si", 0.5006, 0.3345, 0.0547], ["Si", 0.6656, 0.6656, 0.0548], ["Si", 0.8336, 0.999, 0.0569], ["Si", 0.6649, 0.1663, 0.0564], ["Si", 0.833, 0.5006, 0.0547], ["Si", 0.0015, 0.8345, 0.0544], ["Si", 0.0016, 0.3344, 0.0562], ["C", 0.1667, 0.5, 0.0689], ["C", 0.3333, 0.8333, 0.0689], ["C", 0.1667, 1.0, 0.0689], ["C", 0.3333, 0.3333, 0.0689], ["C", 0.5, 0.6667, 0.0689], ["C", 0.5, 0.1667, 0.0689], ["C", 0.6667, 0.5, 0.0689], ["C", 0.8333, 0.8333, 0.0689], ["C", 0.6667, 1.0, 0.0689], ["C", 0.8333, 0.3333, 0.0689], ["C", 0.0, 0.6667, 0.0689], ["C", 0.0, 0.1667, 0.0689], ["Si", 0.1667, 0.5, 0.1105], ["Si", 0.3333, 0.8333, 0.1105], ["Si", 0.1667, 1.0, 0.1105], ["Si", 0.3333, 0.3333, 0.1105], ["Si", 0.5, 0.6667, 0.1105], ["Si", 0.5, 0.1667, 0.1105], ["Si", 0.6667, 0.5, 0.1105], ["Si", 0.8333, 0.8333, 0.1105], ["Si", 0.6667, 1.0, 0.1105], ["Si", 0.8333, 0.3333, 0.1105], ["Si", 0.0, 0.6667, 0.1105], ["Si", 0.0, 0.1667, 0.1105], ["C", 0.1667, 0.6667, 0.1243], ["C", 0.3333, 0.0, 0.1243], ["C", 0.1667, 0.1667, 0.1243], ["C", 0.3333, 0.5, 0.1243], ["C", 0.5, 0.8333, 0.1243], ["C", 0.5, 0.3333, 0.1243], ["C", 0.6667, 0.6667, 0.1243], ["C", 0.8333, 0.0, 0.1243], ["C", 0.6667, 0.1667, 0.1243], ["C", 0.8333, 0.5, 0.1243], ["C", 0.0, 0.8333, 0.1243], ["C", 0.0, 0.3333, 0.1243], ["Si", 0.1667, 0.6667, 0.1657], ["Si", 0.3333, 0.0, 0.1657], ["Si", 0.1667, 0.1667, 0.1657], ["Si", 0.3333, 0.5, 0.1657], ["Si", 0.5, 0.8333, 0.1657], ["Si", 0.5, 0.3333, 0.1657], ["Si", 0.6667, 0.6667, 0.1657], ["Si", 0.8333, 0.0, 0.1657], ["Si", 0.6667, 0.1667, 0.1657], ["Si", 0.8333, 0.5, 0.1657], ["Si", 0.0, 0.8333, 0.1657], ["Si", 0.0, 0.3333, 0.1657], ["C", 1.0, 0.5, 0.1794], ["C", 0.1667, 0.8333, 0.1794], ["C", 0.0, 0.0, 0.1794], ["C", 0.1667, 0.3333, 0.1794], ["C", 0.3333, 0.6667, 0.1794], ["C", 0.3333, 0.1667, 0.1794], ["C", 0.5, 0.5, 0.1794], ["C", 0.6667, 0.8333, 0.1794], ["C", 0.5, 1.0, 0.1794], ["C", 0.6667, 0.3333, 0.1794], ["C", 0.8333, 0.6667, 0.1794], ["C", 0.8333, 0.1667, 0.1794], ["Si", 1.0, 0.5, 0.2209], ["Si", 0.1667, 0.8333, 0.2209], ["Si", 0.0, 0.0, 0.2209], ["Si", 0.1667, 0.3333, 0.2209], ["Si", 0.3333, 0.6667, 0.2209], ["Si", 0.3333, 0.1667, 0.2209], ["Si", 0.5, 0.5, 0.2209], ["Si", 0.6667, 0.8333, 0.2209], ["Si", 0.5, 1.0, 0.2209], ["Si", 0.6667, 0.3333, 0.2209], ["Si", 0.8333, 0.6667, 0.2209], ["Si", 0.8333, 0.1667, 0.2209], ["C", 0.1667, 0.6667, 0.2347], ["C", 0.3333, 0.0, 0.2347], ["C", 0.1667, 0.1667, 0.2347], ["C", 0.3333, 0.5, 0.2347], ["C", 0.5, 0.8333, 0.2347], ["C", 0.5, 0.3333, 0.2347], ["C", 0.6667, 0.6667, 0.2347], ["C", 0.8333, 0.0, 0.2347], ["C", 0.6667, 0.1667, 0.2347], ["C", 0.8333, 0.5, 0.2347], ["C", 0.0, 0.8333, 0.2347], ["C", 0.0, 0.3333, 0.2347], ["H", 0.1667, 0.6667, 0.2582], ["H", 0.3333, 0.0, 0.2582], ["H", 0.1667, 0.1667, 0.2582], ["H", 0.3333, 0.5, 0.2582], ["H", 0.5, 0.8333, 0.2582], ["H", 0.5, 0.3333, 0.2582], ["H", 0.6667, 0.6667, 0.2582], ["H", 0.8333, 0.0, 0.2582], ["H", 0.6667, 0.1667, 0.2582], ["H", 0.8333, 0.5, 0.2582], ["H", 0.0, 0.8333, 0.2582], ["H", 0.0, 0.3333, 0.2582], ["La", 0.9057, 0.1931, 0.9431], ["O", 0.542, 0.7225, 0.7637], ["O", 0.9768, 0.8677, 0.8694], ["O", 0.4474, 0.669, 0.8401], ["Lu", 0.0199, 0.1781, 0.6669], ["O", 0.3859, 0.8495, 0.9072], ["La", 0.3982, 0.0545, 0.9306], ["O", 0.9127, 0.082, 0.7081], ["O", 0.9824, 0.4662, 0.9638], ["La", 0.0385, 0.1884, 0.7991], ["O", 0.6634, 0.3131, 0.964], ["O", 0.9071, 0.9783, 0.7674], ["O", 0.4969, 0.4862, 0.6352], ["O", 0.671, 0.8525, 0.6366], ["O", 0.8191, 0.4053, 0.7461], ["O", 0.0244, 0.192, 0.8504], ["Lu", 0.923, 0.8079, 0.7933], ["La", 0.1987, 0.5892, 0.6757], ["O", 0.7446, 0.5913, 0.7765], ["La", 0.166, 0.6833, 0.7753], ["O", 0.5019, 0.4967, 0.9619], ["O", 0.6624, 0.9994, 0.8463], ["O", 0.5484, 0.2812, 0.8055], ["O", 0.2018, 0.5646, 0.7347], ["La", 0.6103, 0.9136, 0.7969], ["O", 0.5744, 0.8397, 0.6968], ["O", 0.6759, 0.5419, 0.8488], ["O", 0.6634, 0.174, 0.6937], ["La", 0.7332, 0.8228, 0.8659], ["Lu", 0.3171, 0.3251, 0.9326], ["Lu", 0.6357, 0.0068, 0.6646], ["O", 0.8333, 0.165, 0.6388], ["O", 0.3335, 0.6673, 0.964], ["O", 0.7091, 0.0895, 0.7587], ["O", 0.9788, 0.6283, 0.6947], ["O", 0.3507, 0.6669, 0.6371], ["La", 0.122, 0.0446, 0.7365], ["La", 0.611, 0.6699, 0.6708], ["O", 0.4841, 0.0001, 0.6365], ["La", 0.3787, 0.5105, 0.7387], ["O", 0.8234, 0.6656, 0.6391], ["La", 0.8138, 0.4041, 0.6704], ["La", 0.9684, 0.3051, 0.736], ["O", 0.1843, 0.3263, 0.6375], ["O", 0.3582, 0.067, 0.8529], ["O", 0.9871, 0.3405, 0.9043], ["Lu", 0.7361, 0.9094, 0.7311], ["O", 0.3446, 0.3258, 0.8421], ["La", 0.5502, 0.5509, 0.8102], ["La", 0.9363, 0.6167, 0.8627], ["O", 0.8014, 0.7696, 0.7086], ["La", 0.41, 0.3003, 0.6687], ["O", 0.6162, 0.4289, 0.7033], ["La", 0.3794, 0.8482, 0.8567], ["La", 0.8021, 0.4131, 0.7997], ["La", 0.9709, 0.866, 0.9282], ["Lu", 0.5358, 0.3036, 0.8579], ["La", 0.1466, 0.6015, 0.9267], ["O", 0.5198, 0.9993, 0.964], ["O", 0.3337, 0.1771, 0.9645], ["O", 0.3463, 0.0948, 0.7544], ["O", 0.713, 0.71, 0.9104], ["O", 0.6927, 0.8602, 0.9664], ["O", 0.7437, 0.8022, 0.8158], ["O", 0.7879, 0.0324, 0.9052], ["O", 0.839, 0.6763, 0.9648], ["O", 0.0344, 0.7844, 0.7535], ["La", 0.0144, 0.8357, 0.6696], ["O", 0.5002, 0.301, 0.9054], ["O", 0.6281, 0.3177, 0.6365], ["Lu", 0.8293, 0.6066, 0.7314], ["O", 0.9909, 0.0268, 0.965], ["O", 0.1808, 0.2766, 0.7556], ["O", 0.0109, 0.5063, 0.6372], ["O", 0.7679, 0.3383, 0.8549], ["O", 0.9959, 0.0039, 0.6368], ["Lu", 0.839, 0.1893, 0.8705], ["O", 0.0186, 0.3987, 0.7902], ["O", 0.1698, 0.8316, 0.6376], ["O", 0.1596, 0.3282, 0.9633], ["O", 0.0153, 0.3616, 0.6874], ["O", 0.1643, 0.6312, 0.8678], ["O", 0.3733, 0.487, 0.6904], ["O", 0.1701, 0.8456, 0.9603], ["O", 0.3283, 0.5101, 0.909], ["La", 0.5307, 0.7568, 0.9315], ["O", 0.1261, 0.0234, 0.8094], ["Lu", 0.3482, 0.0793, 0.8022], ["Lu", 0.1591, 0.0832, 0.8613], ["La", 0.584, 0.2049, 0.7366], ["O", 0.1844, 0.1181, 0.9078], ["O", 0.9564, 0.6411, 0.912], ["O", 0.3653, 0.8848, 0.8012], ["La", 0.2379, 0.4555, 0.8635], ["La", 0.7067, 0.4945, 0.9308], ["O", 0.186, 0.1143, 0.6866], ["O", 0.9946, 0.6601, 0.8111]]}, "definitions": "The barrier for holes is the channel's valence edge less the insulator's, and that for electrons is the insulator's conduction edge less the channel's. By our own rule, the glass's valence edge passes over one filled level for every 20 anions, which in oxides usually puts it 0.2 to 0.7 eV under the highest, and with nitrogen can put it further. Its conduction edge passes over up to as many empty levels that are spread over fewer than ten atoms.", "run_times": ["r²SCAN and HSE06 on the channel's crystal (8 atoms): 8 s on 16 vCPUs (Intel Xeon).", "melt, quench and vibrations of the glass with PET-MAD, 6 runs (90 atoms): 1,186 to 3,933 s each on 4 vCPUs (AMD EPYC).", "r²SCAN relaxation of the glass in the DFT code, 6 runs (90 atoms): 345 to 924 s each on 16 vCPUs (AMD EPYC, Intel Xeon).", "levels of the glass in the DFT code, once with HSE06 and twice with dielectric-dependent PBE0, 6 runs (90 atoms): 463 to 1,477 s each on 16 vCPUs (Intel Xeon).", "melt and quench of the insulator on the channel with PET-MAD, 10 runs (265 atoms): 1,082 to 1,375 s each on 16 vCPUs (AMD EPYC).", "r²SCAN relaxation of the stack in the DFT code, 10 runs (361 atoms): 305 to 690 s each on 16 vCPUs (Intel Xeon)."]}